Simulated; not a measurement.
{"formula": "Cs3Sr2CaF9", "space_group": "P-3m1", "property": "refractive index and optical absorption", "method": {"name": "r²SCAN by independent particles, moved to HSE06's gap, without excitons, local fields, phonons or spin–orbit coupling", "program": "dft", "known_error": "In our tests on 54 crystals with direct gaps over 1.2 eV, it missed the refractive index measured below the gap by 3% on average, while Abbe numbers were about a quarter too high, and absorption near the edge was often only half the measured."}, "notes": ["The onsets rest on HSE06's gap, which is too narrow in such halides, and leave out excitons, which lower a real edge and so take back part of that error. In our tests on five, that gap lay from 1.5 eV under the measured edge of absorption to 0.3 above it.", "The remaining notes are on the crystal's structure and ground state.", "The gap of a halide in r²SCAN is typically 25 to 35% too narrow, by our tests."], "structure": {"cell": {"a": 6.612, "c": 8.107}, "sites": [["Cs", "1a", 0, 0, 0], ["Cs", "2d", "1/3", "2/3", 0.3339], ["Sr", "2d", "1/3", "2/3", 0.8253], ["Ca", "1b", 0, 0, 0.5], ["F", "3e", 0.5, 0, 0], ["F", "6i", 0.1609, 0.8391, 0.6589]], "relaxed_in": "r²SCAN", "starting_structure": "a calculated one from the Alexandria database"}, "values": {"refractive_index_at_long_wavelengths": 1.48, "electronic_permittivity": 2.2, "refractive_index_at_589_nm": 1.49, "birefringence_at_long_wavelengths": 0.0, "birefringence_at_589_nm": 0.0, "abbe_number": 88, "onset_of_direct_absorption_at_1_per_μm_eV": 8.72, "onset_above_band_gap_eV": 0.06, "onset_of_direct_absorption_at_10_per_μm_eV": 9.62, "direct_absorption_at_589_nm_per_μm": 0, "efficiency_of_an_ideal_solar_cell_0.5_μm_thick_by_direct_absorption_percent": 0.0}, "ground_state": {"method": "r²SCAN", "program": "dft", "energy_above_hull_meV_per_atom": 13, "magnetic_order": "none"}, "notes_on_the_results": {"notes": ["Every transition is moved up by 1.21 eV, which makes the least direct gap 8.70 eV, as in HSE06. The band gap in HSE06 is 8.66 eV, and without phonons nothing is absorbed between the two.", "The transition across r²SCAN's least direct gap, at Γ, is allowed: its Kane energy 2|p|²/m is 5.12 eV, as a mean over polarisations (5.1 across c and 5.2 along c). That is summed over the 4 transitions within about 0.03 eV of the lowest.", "Up to 16 eV, the mean ε₂, smoothed by 0.1 eV, has peaks of 3.3 at 11.1 eV and 5.4 at 15.5 eV."]}, "run_times": {"this_property": ["HSE06 single point with band energies (15 atoms, 18 k-points, bands at 3 k-points): 17 s on 16 vCPUs (Intel Xeon).", "r²SCAN single point with independent-particle optics (15 atoms, 72 k-points, 143 bands, k·p interpolation between the k-points): 78 s on 4 vCPUs (Intel Xeon).", "r²SCAN single point with independent-particle optics (15 atoms, 72 k-points, 1 k-point for the optics, 58 empty bands): 21 s on 4 vCPUs (Intel Xeon).", "Together these used 11 vCPU-minutes."]}}